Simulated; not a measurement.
{"formula": "BOS", "space_group": "P1", "property": "Seebeck coefficient against doping and temperature", "of": {"carriers": "holes"}, "method": {"name": "Boltzmann equation at a constant relaxation time, on HSE06's bands with spin–orbit coupling, as our own script fitted them to its levels and r²SCAN's", "program": "The DFT code and BoltzTraP2 26.3.1", "known_error": "In our only tests with gaps over 1 eV in r²SCAN, on three oxides and TiCoSb, whose gaps reach 2.2 eV, it fell short of all 14 measured coefficients, typically by a third."}, "notes": ["BoltzTraP2 interpolated the bands from 753 k-points that symmetry leaves distinct, and misses further points near the edges by about 3 meV.", "Each mass is that of one parabolic band with as many holes and the same conductivity or Seebeck coefficient.", "The values without an axis are for grains of all orientations side by side. In so low a symmetry the axes are the conductivity's principal ones, which are found anew at each doping and temperature.", "While one sign of carrier conducts, the coefficient depends on how the relaxation time changes with energy, and not on its length. The second set of values has scattering in proportion to the density of states, which in doped crystals missed measurements by more, nearly always falling short, and sometimes had the wrong sign.", "The highest power factor is sought among the dopings of 10¹⁷ to 10²¹ per cm³ that give the coefficient the carriers' own sign, and leave the Fermi level within 0.5 eV of the gap.", "Doping only moves the Fermi level in the static crystal's bands, which is crude at 10²¹ per cm³. Phonon drag and polarons are left out, and whether the crystal can be so doped or so heated isn't calculated.", "The remaining notes are on the crystal's structure and ground state.", "The gap in r²SCAN+rVV10 is typically 20 to 30% too narrow, by our tests."], "structure": {"cell": {"a": 4.812, "b": 4.706, "c": 5.121, "alpha": 68.97, "beta": 62.82, "gamma": 60.17}, "sites": [["B", "1a", 0, 0, 0], ["B", "1a", 0.4786, 0.0149, 0.0119], ["O", "1a", 0.2384, 0.8828, 0.1325], ["O", "1a", 0.7378, 0.8992, 0.1175], ["S", "1a", 0.0418, 0.3158, 0.6628], ["S", "1a", 0.4351, 0.3567, 0.6954]], "relaxed_in": "r²SCAN+rVV10", "starting_structure": "a calculated one from the Alexandria database"}, "values": {"net_doping_per_cm3": [1e+18, 1e+19, 1e+20, 1e+21], "seebeck_coefficient_microvolt_per_K": {"300 K": [486, 291, 120, 35], "600 K": [581, 384, 196, 68], "900 K": [639, 441, 249, 96]}, "seebeck_coefficient_with_scattering_by_density_of_states_microvolt_per_K": {"300 K": [432, 240, 82, 8], "600 K": [524, 327, 144, 26], "900 K": [576, 379, 189, 46]}, "seebeck_coefficient_by_axis_microvolt_per_K": {"best conducting": {"300 K": [487, 292, 120, 37], "600 K": [582, 385, 198, 70], "900 K": [641, 444, 252, 99]}, "second": {"300 K": [487, 292, 121, 38], "600 K": [583, 386, 199, 72], "900 K": [643, 445, 254, 100]}, "third": {"300 K": [482, 287, 115, 19], "600 K": [570, 373, 184, 41], "900 K": [619, 421, 227, 64]}}, "conductivity_over_relaxation_time_1e18_per_ohm_m_s": {"300 K": [0.032, 0.32, 3.1, 25], "600 K": [0.03, 0.3, 2.9, 25], "900 K": [0.028, 0.28, 2.8, 24]}, "conductivity_over_relaxation_time_by_axis_1e18_per_ohm_m_s": {"best conducting": {"300 K": [0.045, 0.45, 4.4, 37], "600 K": [0.043, 0.43, 4.2, 36], "900 K": [0.041, 0.41, 4.0, 35]}, "second": {"300 K": [0.036, 0.36, 3.5, 30], "600 K": [0.035, 0.34, 3.4, 30], "900 K": [0.033, 0.33, 3.2, 29]}, "third": {"300 K": [0.015, 0.15, 1.4, 8.4], "600 K": [0.013, 0.13, 1.2, 7.8], "900 K": [0.011, 0.11, 1.1, 7.2]}}, "fermi_level_below_the_valence_band_top_eV": {"300 K": [-0.08, -0.02, 0.07, 0.32], "600 K": [-0.22, -0.1, 0.04, 0.31], "900 K": [-0.38, -0.2, -0.01, 0.3]}, "conductivity_mass_in_electron_masses": {"300 K": [0.88, 0.88, 0.91, 1.1], "600 K": [0.93, 0.94, 0.96, 1.1], "900 K": [0.99, 0.99, 1.0, 1.2]}, "seebeck_mass_in_electron_masses": {"300 K": [0.94, 0.95, 0.97, 1.2], "600 K": [0.98, 0.99, 1.0, 1.2], "900 K": [1.0, 1.0, 1.0, 1.1]}, "highest_power_factor_over_relaxation_time_1e10_W_per_m_K2_s": {"300 K": 4.4, "600 K": 13, "900 K": 23}, "doping_at_that_power_factor_per_cm3": {"300 K": 9e+19, "600 K": 3e+20, "900 K": 5e+20}, "seebeck_coefficient_at_that_power_factor_microvolt_per_K": {"300 K": 129, "600 K": 127, "900 K": 132}, "gap_of_these_bands_eV": 2.17}, "ground_state": {"method": "r²SCAN+rVV10", "program": "dft", "energy_above_hull_meV_per_atom": 86, "magnetic_order": "none"}, "notes_on_the_results": {"notes": ["The bands are r²SCAN's, corrected by a fit to HSE06's own levels at 90 k-points. Near the edges the fit misses a point that is left out of it by about 1 meV, on average.", "The bands have a gap of 2.17 eV, against a gap of 1.38 eV in r²SCAN with spin–orbit coupling.", "Within 0.3 eV of their top, the valence bands have maxima at the zone-boundary point k = (0, 0.5, 0.5) (one valley). Here k is in the reciprocal axes of the conventional cell. Valleys with a barrier of under 15 meV between them count as one."]}, "run_times": {"this_property": ["r²SCAN single point, 2 runs (6 atoms): 8 s (100 k-points) and 17 s (448 k-points) on 4 vCPUs (AMD EPYC).", "r²SCAN single point with band energies, 3 runs (6 atoms, 100 k-points): from 9 s (bands at 30 k-points) to 20 s (bands at 374 k-points) on 4 vCPUs (AMD EPYC), summing to 42 s.", "r²SCAN+SOC single point with band energies, 5 runs (6 atoms, 100 k-points): from 6 s (bands at 42 k-points) to 18 s (bands at 265 k-points) on 16 vCPUs, summing to 59 s.", "Gaussian-process model of a hybrid's correction to the bands, 3 runs: 2 to 3 s each on 4 vCPUs (AMD EPYC), summing to 8 s.", "HSE06+SOC single point with band energies, 2 runs (6 atoms, 80 k-points, light settings): 47 s (bands at 28 k-points) and 68 s (bands at 20 k-points) on 16 vCPUs (Intel Xeon).", "BoltzTraP2, band interpolation and Boltzmann transport (6 atoms, 4 bands, 753 irreducible k-points): 20 s on 4 vCPUs (AMD EPYC).", "BoltzTraP2, band interpolation and search for valleys (6 atoms, 4 bands, 753 irreducible k-points): 19 s on 4 vCPUs (AMD EPYC).", "Together these used 54 vCPU-minutes."]}}